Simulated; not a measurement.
{"formula": "TaMn4Rh", "space_group": "F-43m", "property": "magnetic ordering temperature, exchange couplings and magnons", "method": {"name": "r²SCAN linear response, with a classical Monte Carlo", "program": "The DFT code and UppASD 6.0.2"}, "notes": ["The spins are turned slightly, with all the electrons free to relax, and the energy is mapped on E = −Σ J e·e over pairs of unit vectors, so a positive J favours parallel spins.", "The model leaves out anisotropy, which can hold a collinear order against a small gain.", "The Curie–Weiss temperature is much rougher than an ordering temperature, and can have the wrong sign where couplings compete.", "A coupling's neighbours are the number of such pairs that an atom of its first site has, on average.", "The values leave out spin–orbit coupling.", "The remaining notes are on the crystal's structure and ground state.", "r²SCAN can give a metal moments that are too large, or that the real one lacks, and can choose the wrong order."], "caution": "Some of these results are doubtful; see the notes after them.", "structure": {"cell": {"a": 6.915}, "sites": [["Ta", "4a", 0, 0, 0], ["Mn", "16e", 0.6235, 0.6235, 0.6235], ["Rh", "4c", 0.25, 0.25, 0.25]], "relaxed_in": "r²SCAN", "starting_structure": "a calculated one from the Alexandria database"}, "values": {"neel_temperature_K": null, "mean_field_temperature_K": null, "curie_weiss_temperature_K": -2060, "model_keeps_the_order": false, "magnon_bandwidth_meV": null, "mean_spins_with_what_they_induce_μB": {"Mn": 2.96}, "chief_couplings": [{"pair": "Mn–Mn", "distance_Å": 2.42, "neighbours": 3, "spins": "67% opposed", "J_meV": -171.5}, {"pair": "Mn–Mn", "distance_Å": 2.47, "neighbours": 1, "spins": "parallel", "J_meV": -188.4}, {"pair": "Mn–Mn", "distance_Å": 2.47, "neighbours": 2, "spins": "parallel", "J_meV": 30.0}, {"pair": "Mn–Mn", "distance_Å": 4.23, "neighbours": 4, "spins": "opposed", "J_meV": 3.1}, {"pair": "Mn–Mn", "distance_Å": 4.23, "neighbours": 4, "spins": "parallel", "J_meV": 2.0}, {"pair": "Mn–Mn", "distance_Å": 4.23, "neighbours": 4, "spins": "opposed", "J_meV": -0.9}, {"pair": "Mn–Mn", "distance_Å": 4.89, "neighbours": 2, "spins": "parallel", "J_meV": 87.2}, {"pair": "Mn–Mn", "distance_Å": 4.89, "neighbours": 10, "spins": "80% opposed", "J_meV": 0.6}, {"pair": "Mn–Mn", "distance_Å": 5.45, "neighbours": 4, "spins": "parallel", "J_meV": -7.8}, {"pair": "Mn–Mn", "distance_Å": 5.45, "neighbours": 2, "spins": "parallel", "J_meV": 4.8}, {"pair": "Mn–Mn", "distance_Å": 7.31, "neighbours": 1, "spins": "parallel", "J_meV": -24.1}, {"pair": "Mn–Mn", "distance_Å": 7.31, "neighbours": 2, "spins": "parallel", "J_meV": -6.8}, {"pair": "Mn–Mn", "distance_Å": 7.36, "neighbours": 1, "spins": "parallel", "J_meV": -42.2}, {"pair": "Mn–Mn", "distance_Å": 7.36, "neighbours": 2, "spins": "opposed", "J_meV": -3.4}]}, "ground_state": {"method": "r²SCAN", "program": "dft", "energy_above_hull_meV_per_atom": 208, "magnetic_order": "antiferromagnetic"}, "notes_on_the_results": {"notes": ["In this calculation it is a metal. The moment on Rh (0.28 μB) counts as induced, and not as a spin. Induced moments are by Hirshfeld's partitioning.", "All of one atom's couplings add up to: Mn +60.3 meV. In such a sum each counts as positive where it favours this order. The model fades them out between 12 and 24 Å, and each sum is of the faded ones, though the chief couplings are given whole. Couplings that aren't listed change these sums markedly. Pairs that the crystal's symmetry relates have different couplings in this order, which no Heisenberg model on a rigid lattice would give. One cause may be that the order strains the cell, so that the pairs' lengths differ from those listed by up to 0.15 Å. The couplings are therefore averaged, and then add up to: Mn −58.7 meV. In the model, parallel spins lie 237 meV per spin above this order, with the structure held.", "Cooled in UppASD, the model ends in another collinear order, 240 meV per spin below this order. In that state the Mn–Mn pairs at 2.42 Å that are parallel in this order have a mean cosine of −0.01, and the Mn–Mn pairs at 2.42 Å that are opposed in this order have a mean cosine of −0.50. That is for the averaged couplings. With those that were calculated, a small turn lowers this order's energy markedly, so a canted state or another order may lie lower.", "In a classical Monte Carlo (UppASD) the cooled state orders at 822 K, against 1660 K in mean field. Since that state isn't the collinear order that was calculated, neither of its temperatures is given as a value. Couplings from small turns may not hold so far from the calculated order, so they suggest only that turning some spins would lower it.", "The response is on a k-mesh of 500 points, with a smearing of 0.1 eV.", "A metal's distant couplings converge slowly. In our test on 142 metals of up to 16 atoms, by the force theorem, a k-mesh 1.5 times as fine, with the couplings faded out by 36 Å, changed the mean-field temperature by a median 1%. It changed those stiffnesses and magnon speeds that we would give as values by a median 3%, and one in ten by over 14%, and it reversed the order's stability against small turns in 9 of the metals.", "The remaining notes are on the crystal's structure and ground state.", "In its magnetic order, a distortion strains the crystal by up to 1.4% and shifts atoms by up to 0.05 Å, which is averaged out in the structure that is given."]}, "run_times": {"this_property": ["r²SCAN single point (12 atoms, 96 k-points, spin-polarised, light settings): 17 s on 4 vCPUs (Intel Xeon).", "r²SCAN single point with exchange couplings (12 atoms, 500 k-points, spin-polarised): 46 min on 16 vCPUs (Intel Xeon).", "UppASD, classical Heisenberg Monte Carlo temperature scan with the model's ground state (8 spins and 11,120 couplings per cell, supercells of some thousands of spins): 25 min on 4 vCPUs (AMD EPYC).", "Together these used 14 vCPU-hours."]}}